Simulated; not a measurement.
{"series": "Core levels after adsorption of SiH3(NiPr2) on amorphous SiO₂", "what_changes": "how the surface is ended", "about": "These values are gathered from the members' own records, and the series may have further members that aren't given here. A pair of members is compared in the methods that have both. The methods disagree on it if two put it in opposite orders, each by more than any stated margin, and it's otherwise too close to tell if one is within that margin. Signs are counted likewise. A percentage is null where the mean size is within the margin. Agreement between methods doesn't show that they're right.", "quantities": [{"quantity": "Si 2p3/2 binding energy from the clean face's vacuum level, in eV", "methods_and_checks": ["Plane-wave PAW DFT in VASP 6.6.1, as the difference of total energies with and without a core hole, corrected on a surface for the hole's periodic images. Each functional takes the same structure, which r²SCAN+rVV10 in our DFT code relaxed, mostly from a learned potential's proposal. Each element's binding energies are tied to one measured line, so the functionals' agreement on their size shows little, and it's their changes between members that test them. The runs have a frozen core, and on our test molecules r²SCAN's 2p shifts of Al, Si, P and S were on average 6 to 7% larger than all-electron PySCF's, by up to 0.6 eV, and some metals' were off by as large a share or more. A small shift whose initial- and final-state parts nearly cancel can be off by a larger one. A member with unlike atoms of an element gives the sort that its note names. Unless the quantity names an element, that atom can be of another element from one member to the next, as the one that binds comes first. Outside metals each face has its own zero, its vacuum level, so a change of binding energy between faces includes that of their potentials, and spectra wouldn't show it as it stands. Members can differ in their site and coverage, and their own records have the known errors."], "members": [{"member": "amorphous SiO₂ with 4.1 OH per nm²", "note": "2p3/2 of Si in SiH3(NiPr2) (which has no bond to the surface), bonded to 3 H and N; its sort is unchecked against measurements", "r²SCAN": 106.52, "HSE06": 106.55, "PBEsol": 106.45}, {"member": "dried amorphous SiO₂, with strained, exposed Si and 1.4 free OH per nm²", "note": "2p3/2 of Si in SiH3(NiPr2), bonded to 3 H and N; its sort is unchecked against measurements", "r²SCAN": 107.34, "HSE06": 107.4, "PBEsol": 107.23}], "agreement": {"margin": 0.1, "all methods": {"on_each_member's_sign": {"agree": 2, "disagree": 0}, "on_each_pair's_order": {"agree": 1, "disagree": 0}}, "HSE06 against r²SCAN": {"on_each_member's_sign": {"agree": 2, "disagree": 0}, "on_each_pair's_order": {"agree": 1, "disagree": 0}, "mean_difference": 0.045, "mean_absolute_difference_as_percent_of_the_mean_size": 0.0, "mean_absolute_difference_in_changes_between_members_as_percent_of_their_mean_size": 3.7}, "PBEsol against r²SCAN": {"on_each_member's_sign": {"agree": 2, "disagree": 0}, "on_each_pair's_order": {"agree": 1, "disagree": 0}, "mean_difference": -0.09, "mean_absolute_difference_as_percent_of_the_mean_size": 0.1, "mean_absolute_difference_in_changes_between_members_as_percent_of_their_mean_size": 4.9}}}, {"quantity": "shift from free SiH3(NiPr2)'s Si bonded to 3 H and N, in eV", "methods_and_checks": ["Plane-wave PAW DFT in VASP 6.6.1, as the difference of total energies with and without a core hole, corrected on a surface for the hole's periodic images. Each functional takes the same structure, which r²SCAN+rVV10 in our DFT code relaxed, mostly from a learned potential's proposal. Each element's binding energies are tied to one measured line, so the functionals' agreement on their size shows little, and it's their changes between members that test them. The runs have a frozen core, and on our test molecules r²SCAN's 2p shifts of Al, Si, P and S were on average 6 to 7% larger than all-electron PySCF's, by up to 0.6 eV, and some metals' were off by as large a share or more. A small shift whose initial- and final-state parts nearly cancel can be off by a larger one. A member with unlike atoms of an element gives the sort that its note names. Unless the quantity names an element, that atom can be of another element from one member to the next, as the one that binds comes first. Outside metals each face has its own zero, its vacuum level, so a change of binding energy between faces includes that of their potentials, and spectra wouldn't show it as it stands. Members can differ in their site and coverage, and their own records have the known errors."], "members": [{"member": "amorphous SiO₂ with 4.1 OH per nm²", "note": "2p3/2 of Si in SiH3(NiPr2) (which has no bond to the surface), bonded to 3 H and N; counted from free SiH3(NiPr2)'s Si bonded to 3 H and N; its sort is unchecked against measurements", "r²SCAN": 0.11, "HSE06": 0.11, "PBEsol": 0.07}, {"member": "dried amorphous SiO₂, with strained, exposed Si and 1.4 free OH per nm²", "note": "2p3/2 of Si in SiH3(NiPr2), bonded to 3 H and N; counted from free SiH3(NiPr2)'s Si bonded to 3 H and N; its sort is unchecked against measurements", "r²SCAN": 0.92, "HSE06": 0.96, "PBEsol": 0.85}], "agreement": {"margin": 0.1, "all methods": {"on_each_member's_sign": {"agree": 1, "disagree": 0, "too_close_to_tell": 1}, "on_each_pair's_order": {"agree": 1, "disagree": 0}}, "HSE06 against r²SCAN": {"on_each_member's_sign": {"agree": 2, "disagree": 0}, "on_each_pair's_order": {"agree": 1, "disagree": 0}, "mean_difference": 0.02, "mean_absolute_difference_as_percent_of_the_mean_size": 3.9, "mean_absolute_difference_in_changes_between_members_as_percent_of_their_mean_size": 4.9}, "PBEsol against r²SCAN": {"on_each_member's_sign": {"agree": 1, "disagree": 0, "too_close_to_tell": 1}, "on_each_pair's_order": {"agree": 1, "disagree": 0}, "mean_difference": -0.055, "mean_absolute_difference_as_percent_of_the_mean_size": 10.7, "mean_absolute_difference_in_changes_between_members_as_percent_of_their_mean_size": 3.7}}}, {"quantity": "N 1s binding energy from the clean face's vacuum level, in eV", "methods_and_checks": ["Plane-wave PAW DFT in VASP 6.6.1, as the difference of total energies with and without a core hole, corrected on a surface for the hole's periodic images. Each functional takes the same structure, which r²SCAN+rVV10 in our DFT code relaxed, mostly from a learned potential's proposal. Each element's binding energies are tied to one measured line, so the functionals' agreement on their size shows little, and it's their changes between members that test them. The runs have a frozen core, and on our test molecules r²SCAN's 2p shifts of Al, Si, P and S were on average 6 to 7% larger than all-electron PySCF's, by up to 0.6 eV, and some metals' were off by as large a share or more. A small shift whose initial- and final-state parts nearly cancel can be off by a larger one. A member with unlike atoms of an element gives the sort that its note names. Unless the quantity names an element, that atom can be of another element from one member to the next, as the one that binds comes first. Outside metals each face has its own zero, its vacuum level, so a change of binding energy between faces includes that of their potentials, and spectra wouldn't show it as it stands. Members can differ in their site and coverage, and their own records have the known errors."], "members": [{"member": "amorphous SiO₂ with 4.1 OH per nm²", "note": "1s of N in SiH3(NiPr2) (which has no bond to the surface), bonded to 2 C and Si; its sort is unchecked against measurements", "r²SCAN": 403.99, "HSE06": 404.05, "PBEsol": 404.13}, {"member": "dried amorphous SiO₂, with strained, exposed Si and 1.4 free OH per nm²", "note": "1s of N in SiH3(NiPr2), bonded to 2 C and Si, and to Si of the surface; its sort is unchecked against measurements", "r²SCAN": 405.68, "HSE06": 405.84, "PBEsol": 405.78}], "agreement": {"margin": 0.1, "all methods": {"on_each_member's_sign": {"agree": 2, "disagree": 0}, "on_each_pair's_order": {"agree": 1, "disagree": 0}}, "HSE06 against r²SCAN": {"on_each_member's_sign": {"agree": 2, "disagree": 0}, "on_each_pair's_order": {"agree": 1, "disagree": 0}, "mean_difference": 0.11, "mean_absolute_difference_as_percent_of_the_mean_size": 0.0, "mean_absolute_difference_in_changes_between_members_as_percent_of_their_mean_size": 5.9}, "PBEsol against r²SCAN": {"on_each_member's_sign": {"agree": 2, "disagree": 0}, "on_each_pair's_order": {"agree": 1, "disagree": 0}, "mean_difference": 0.12, "mean_absolute_difference_as_percent_of_the_mean_size": 0.0, "mean_absolute_difference_in_changes_between_members_as_percent_of_their_mean_size": 2.4}}}, {"quantity": "shift from free SiH3(NiPr2)'s N bonded to 2 C and Si, in eV", "methods_and_checks": ["Plane-wave PAW DFT in VASP 6.6.1, as the difference of total energies with and without a core hole, corrected on a surface for the hole's periodic images. Each functional takes the same structure, which r²SCAN+rVV10 in our DFT code relaxed, mostly from a learned potential's proposal. Each element's binding energies are tied to one measured line, so the functionals' agreement on their size shows little, and it's their changes between members that test them. The runs have a frozen core, and on our test molecules r²SCAN's 2p shifts of Al, Si, P and S were on average 6 to 7% larger than all-electron PySCF's, by up to 0.6 eV, and some metals' were off by as large a share or more. A small shift whose initial- and final-state parts nearly cancel can be off by a larger one. A member with unlike atoms of an element gives the sort that its note names. Unless the quantity names an element, that atom can be of another element from one member to the next, as the one that binds comes first. Outside metals each face has its own zero, its vacuum level, so a change of binding energy between faces includes that of their potentials, and spectra wouldn't show it as it stands. Members can differ in their site and coverage, and their own records have the known errors."], "members": [{"member": "amorphous SiO₂ with 4.1 OH per nm²", "note": "1s of N in SiH3(NiPr2) (which has no bond to the surface), bonded to 2 C and Si; counted from free SiH3(NiPr2)'s N bonded to 2 C and Si; its sort is unchecked against measurements", "r²SCAN": 0.36, "HSE06": 0.39, "PBEsol": 0.33}, {"member": "dried amorphous SiO₂, with strained, exposed Si and 1.4 free OH per nm²", "note": "1s of N in SiH3(NiPr2), bonded to 2 C and Si, and to Si of the surface; counted from free SiH3(NiPr2)'s N bonded to 2 C and Si; its sort is unchecked against measurements", "r²SCAN": 2.05, "HSE06": 2.17, "PBEsol": 1.98}], "agreement": {"margin": 0.1, "all methods": {"on_each_member's_sign": {"agree": 2, "disagree": 0}, "on_each_pair's_order": {"agree": 1, "disagree": 0}}, "HSE06 against r²SCAN": {"on_each_member's_sign": {"agree": 2, "disagree": 0}, "on_each_pair's_order": {"agree": 1, "disagree": 0}, "mean_difference": 0.075, "mean_absolute_difference_as_percent_of_the_mean_size": 6.2, "mean_absolute_difference_in_changes_between_members_as_percent_of_their_mean_size": 5.3}, "PBEsol against r²SCAN": {"on_each_member's_sign": {"agree": 2, "disagree": 0}, "on_each_pair's_order": {"agree": 1, "disagree": 0}, "mean_difference": -0.05, "mean_absolute_difference_as_percent_of_the_mean_size": 4.1, "mean_absolute_difference_in_changes_between_members_as_percent_of_their_mean_size": 2.4}}}, {"quantity": "C 1s binding energy from the clean face's vacuum level, in eV", "methods_and_checks": ["Plane-wave PAW DFT in VASP 6.6.1, as the difference of total energies with and without a core hole, corrected on a surface for the hole's periodic images. Each functional takes the same structure, which r²SCAN+rVV10 in our DFT code relaxed, mostly from a learned potential's proposal. Each element's binding energies are tied to one measured line, so the functionals' agreement on their size shows little, and it's their changes between members that test them. The runs have a frozen core, and on our test molecules r²SCAN's 2p shifts of Al, Si, P and S were on average 6 to 7% larger than all-electron PySCF's, by up to 0.6 eV, and some metals' were off by as large a share or more. A small shift whose initial- and final-state parts nearly cancel can be off by a larger one. A member with unlike atoms of an element gives the sort that its note names. Unless the quantity names an element, that atom can be of another element from one member to the next, as the one that binds comes first. Outside metals each face has its own zero, its vacuum level, so a change of binding energy between faces includes that of their potentials, and spectra wouldn't show it as it stands. Members can differ in their site and coverage, and their own records have the known errors."], "members": [{"member": "amorphous SiO₂ with 4.1 OH per nm²", "note": "1s of C in SiH3(NiPr2) (which has no bond to the surface), bonded to H, N and 2 C; its sort is unchecked against measurements", "r²SCAN": 290.99, "HSE06": 291.04, "PBEsol": 291.01}, {"member": "dried amorphous SiO₂, with strained, exposed Si and 1.4 free OH per nm²", "note": "1s of C in SiH3(NiPr2), bonded to H, 2 C and N; its sort is unchecked against measurements", "r²SCAN": 291.88, "HSE06": 291.97, "PBEsol": 291.88}], "agreement": {"margin": 0.1, "all methods": {"on_each_member's_sign": {"agree": 2, "disagree": 0}, "on_each_pair's_order": {"agree": 1, "disagree": 0}}, "HSE06 against r²SCAN": {"on_each_member's_sign": {"agree": 2, "disagree": 0}, "on_each_pair's_order": {"agree": 1, "disagree": 0}, "mean_difference": 0.07, "mean_absolute_difference_as_percent_of_the_mean_size": 0.0, "mean_absolute_difference_in_changes_between_members_as_percent_of_their_mean_size": 4.5}, "PBEsol against r²SCAN": {"on_each_member's_sign": {"agree": 2, "disagree": 0}, "on_each_pair's_order": {"agree": 1, "disagree": 0}, "mean_difference": 0.01, "mean_absolute_difference_as_percent_of_the_mean_size": 0.0, "mean_absolute_difference_in_changes_between_members_as_percent_of_their_mean_size": 2.2}}}, {"quantity": "shift from free SiH3(NiPr2)'s C bonded to H, N and 2 C, in eV", "methods_and_checks": ["Plane-wave PAW DFT in VASP 6.6.1, as the difference of total energies with and without a core hole, corrected on a surface for the hole's periodic images. Each functional takes the same structure, which r²SCAN+rVV10 in our DFT code relaxed, mostly from a learned potential's proposal. Each element's binding energies are tied to one measured line, so the functionals' agreement on their size shows little, and it's their changes between members that test them. The runs have a frozen core, and on our test molecules r²SCAN's 2p shifts of Al, Si, P and S were on average 6 to 7% larger than all-electron PySCF's, by up to 0.6 eV, and some metals' were off by as large a share or more. A small shift whose initial- and final-state parts nearly cancel can be off by a larger one. A member with unlike atoms of an element gives the sort that its note names. Unless the quantity names an element, that atom can be of another element from one member to the next, as the one that binds comes first. Outside metals each face has its own zero, its vacuum level, so a change of binding energy between faces includes that of their potentials, and spectra wouldn't show it as it stands. Members can differ in their site and coverage, and their own records have the known errors."], "members": [{"member": "amorphous SiO₂ with 4.1 OH per nm²", "note": "1s of C in SiH3(NiPr2) (which has no bond to the surface), bonded to H, N and 2 C; counted from free SiH3(NiPr2)'s C bonded to H, N and 2 C; its sort is unchecked against measurements", "r²SCAN": -0.37, "HSE06": -0.36, "PBEsol": -0.42}, {"member": "dried amorphous SiO₂, with strained, exposed Si and 1.4 free OH per nm²", "note": "1s of C in SiH3(NiPr2), bonded to H, 2 C and N; counted from free SiH3(NiPr2)'s C bonded to H, N and 2 C; its sort is unchecked against measurements", "r²SCAN": 0.52, "HSE06": 0.56, "PBEsol": 0.45}], "agreement": {"margin": 0.1, "all methods": {"on_each_member's_sign": {"agree": 2, "disagree": 0}, "on_each_pair's_order": {"agree": 1, "disagree": 0}}, "HSE06 against r²SCAN": {"on_each_member's_sign": {"agree": 2, "disagree": 0}, "on_each_pair's_order": {"agree": 1, "disagree": 0}, "mean_difference": 0.025, "mean_absolute_difference_as_percent_of_the_mean_size": 5.6, "mean_absolute_difference_in_changes_between_members_as_percent_of_their_mean_size": 3.4}, "PBEsol against r²SCAN": {"on_each_member's_sign": {"agree": 2, "disagree": 0}, "on_each_pair's_order": {"agree": 1, "disagree": 0}, "mean_difference": -0.06, "mean_absolute_difference_as_percent_of_the_mean_size": 13.5, "mean_absolute_difference_in_changes_between_members_as_percent_of_their_mean_size": 2.2}}}, {"quantity": "shift from free SiH3(NiPr2)'s C bonded to 3 H and C, in eV", "methods_and_checks": ["Plane-wave PAW DFT in VASP 6.6.1, as the difference of total energies with and without a core hole, corrected on a surface for the hole's periodic images. Each functional takes the same structure, which r²SCAN+rVV10 in our DFT code relaxed, mostly from a learned potential's proposal. Each element's binding energies are tied to one measured line, so the functionals' agreement on their size shows little, and it's their changes between members that test them. The runs have a frozen core, and on our test molecules r²SCAN's 2p shifts of Al, Si, P and S were on average 6 to 7% larger than all-electron PySCF's, by up to 0.6 eV, and some metals' were off by as large a share or more. A small shift whose initial- and final-state parts nearly cancel can be off by a larger one. A member with unlike atoms of an element gives the sort that its note names. Unless the quantity names an element, that atom can be of another element from one member to the next, as the one that binds comes first. Outside metals each face has its own zero, its vacuum level, so a change of binding energy between faces includes that of their potentials, and spectra wouldn't show it as it stands. Members can differ in their site and coverage, and their own records have the known errors."], "members": [{"member": "amorphous SiO₂ with 4.1 OH per nm²", "note": "1s of C in SiH3(NiPr2) (which has no bond to the surface), bonded to 3 H and C; counted from free SiH3(NiPr2)'s C bonded to 3 H and C; its sort is unchecked against measurements", "r²SCAN": -0.46, "HSE06": -0.46, "PBEsol": -0.53}, {"member": "dried amorphous SiO₂, with strained, exposed Si and 1.4 free OH per nm²", "note": "1s of C in SiH3(NiPr2), bonded to 3 H and C; counted from free SiH3(NiPr2)'s C bonded to 3 H and C; its sort is unchecked against measurements", "r²SCAN": 0.24, "HSE06": 0.25, "PBEsol": 0.15}], "agreement": {"margin": 0.1, "all methods": {"on_each_member's_sign": {"agree": 2, "disagree": 0}, "on_each_pair's_order": {"agree": 1, "disagree": 0}}, "HSE06 against r²SCAN": {"on_each_member's_sign": {"agree": 2, "disagree": 0}, "on_each_pair's_order": {"agree": 1, "disagree": 0}, "mean_difference": 0.005, "mean_absolute_difference_as_percent_of_the_mean_size": 1.4, "mean_absolute_difference_in_changes_between_members_as_percent_of_their_mean_size": 1.4}, "PBEsol against r²SCAN": {"on_each_member's_sign": {"agree": 2, "disagree": 0}, "on_each_pair's_order": {"agree": 1, "disagree": 0}, "mean_difference": -0.08, "mean_absolute_difference_as_percent_of_the_mean_size": 22.9, "mean_absolute_difference_in_changes_between_members_as_percent_of_their_mean_size": 2.9}}}]}